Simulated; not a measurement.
{"formula": "K2MgSnTe4", "space_group": "I-42m", "property": "phonon spectrum", "method": {"name": "harmonic phonons by finite displacements in r²SCAN+rVV10", "program": "The DFT code for the forces and phonopy 4.13 for the dynamical matrices, with our own scripts for the force constants, their interpolation and the sums", "known_error": "In our tests of r²SCAN on insulators without moments, the highest optical frequency at Γ, without any longitudinal shift, was typically 1.3% from the measured one (91 crystals) and the entropy at 298 K 1.2% (62), with nine in ten within about 6 and 4%, but one soft polar mode was 30% too low. Those tests had phonopy's usual interpolation, and not this one, which hasn't been tested against measurement. It's least sure for the softest sound waves, which it can make too stiff or too soft, and so for the displacements, above all in layers, chains or molecules."}, "notes": ["The force constants are from frozen waves at 4 distinct wavevectors, on a superlattice that is at least 14 Å across.", "The LO–TO splitting is from Born charges and ε∞ found by perturbation theory with r²SCAN.", "The optical frequencies at Γ are without the shift of the longitudinal modes.", "The sums over the modes are given whether or not the crystal survives to each temperature, and leave out anharmonicity and thermal expansion.", "An instability between the calculated wavevectors could be missed, as could a weak one to a uniform strain.", "The Debye temperature is that of a Debye spectrum with the same mean frequency, and can lie far from the usual one, which rests on the sound waves.", "Wavevectors q are in the reciprocal axes of the conventional cell.", "The values leave out spin–orbit coupling.", "The remaining notes are on the crystal's structure and ground state.", "The gap in r²SCAN+rVV10 is typically 20 to 30% too narrow, by our tests.", "With spin–orbit coupling a gap in r²SCAN+rVV10 is usually too narrow, so it needn't be nearer the real one than the gap without."], "values": {"has_imaginary_modes": false, "highest_frequency_cm-1": 274, "optical_frequencies_at_gamma_cm-1": [56, 56, 60, 68, 68, 74, 81, 92, 92, 94, 104, 116, 116, 134, 134, 172, 172, 184, 212, 212, 255], "highest_longitudinal_frequency_at_gamma_cm-1": 274, "frequencies_at_zone_boundary_cm-1": {"q = (1/2, 1/2, 0)": [34, 37, 46, 48, 52, 62, 68, 78, 78, 82, 84, 92, 93, 106, 116, 120, 135, 136, 170, 172, 184, 213, 228, 260], "q = (1/2, 0, 1/2)": [41, 44, 47, 49, 56, 59, 63, 71, 76, 77, 97, 102, 108, 108, 110, 112, 117, 134, 172, 173, 197, 220, 220, 262], "q = (0, 0, 1)": [43, 45, 45, 56, 58, 58, 78, 78, 78, 80, 90, 91, 91, 104, 108, 108, 136, 136, 171, 171, 185, 230, 230, 264]}, "dispersion_cm-1": {"(ζ, 0, 0)": {"ζ = 0": [0, 0, 0, 56, 57, 60, 68, 68, 74, 81, 93, 93, 94, 104, 116, 131, 134, 134, 172, 172, 184, 212, 227, 255], "ζ = 1/4*": [16, 17, 26, 56, 57, 60, 65, 70, 76, 81, 91, 91, 94, 105, 116, 128, 135, 135, 172, 172, 184, 214, 227, 256], "ζ = 1/2*": [30, 31, 43, 57, 58, 59, 65, 74, 78, 80, 89, 89, 94, 106, 113, 122, 135, 136, 171, 172, 184, 220, 227, 259], "ζ = 3/4*": [40, 41, 46, 57, 58, 58, 75, 77, 78, 79, 89, 90, 93, 104, 110, 114, 136, 136, 171, 171, 185, 227, 229, 263], "ζ = 1": [43, 45, 45, 56, 58, 58, 78, 78, 78, 80, 90, 91, 91, 104, 108, 108, 136, 136, 171, 171, 185, 230, 230, 264]}, "(ζ, ζ, 0)": {"ζ = 0": [0, 0, 0, 56, 57, 60, 68, 68, 74, 81, 93, 93, 94, 104, 116, 131, 134, 134, 172, 172, 184, 212, 227, 255], "ζ = 1/8*": [12, 12, 19, 56, 57, 59, 67, 68, 76, 81, 91, 92, 94, 105, 116, 129, 134, 134, 172, 172, 184, 212, 227, 256], "ζ = 1/4*": [22, 22, 35, 55, 56, 59, 66, 70, 77, 81, 89, 92, 94, 106, 116, 126, 135, 135, 171, 172, 184, 212, 228, 257], "ζ = 3/8*": [30, 31, 45, 50, 53, 61, 68, 74, 78, 81, 86, 92, 94, 106, 116, 122, 135, 136, 171, 172, 184, 213, 228, 259], "ζ = 1/2": [34, 37, 46, 48, 52, 62, 68, 78, 78, 82, 84, 92, 93, 106, 116, 120, 135, 136, 170, 172, 184, 213, 228, 260]}, "(0, 0, ζ)": {"ζ = 0": [0, 0, 0, 56, 56, 60, 68, 68, 74, 84, 93, 93, 97, 104, 116, 116, 134, 134, 172, 172, 199, 212, 212, 274], "ζ = 1/4*": [19, 19, 38, 55, 55, 61, 67, 67, 73, 81, 93, 95, 95, 112, 115, 115, 128, 134, 172, 172, 199, 215, 215, 271], "ζ = 1/2*": [35, 35, 51, 51, 58, 63, 71, 72, 72, 72, 99, 99, 103, 109, 109, 112, 120, 134, 173, 173, 197, 221, 221, 265], "ζ = 3/4*": [45, 45, 47, 51, 51, 59, 76, 77, 77, 86, 91, 97, 97, 105, 107, 107, 130, 136, 172, 172, 190, 227, 227, 264], "ζ = 1": [43, 45, 45, 56, 58, 58, 78, 78, 78, 80, 90, 91, 91, 104, 108, 108, 136, 136, 171, 171, 185, 230, 230, 264]}}, "density_of_states": {"bin_width_cm-1": 20, "percent_of_modes": [0, 5, 19, 14, 13, 14, 9, 0, 8, 4, 3, 5, 1, 3]}, "mean_frequency_cm-1": 113, "mean_frequency_by_element_cm-1": {"K": 101, "Mg": 210, "Sn": 133, "Te": 89}, "debye_temperature_of_the_mean_frequency_K": 216, "widest_gap_cm-1": 33, "branch_groups": [{"branches": 18, "range_cm-1": [0, 137], "kinetic_energy_percent": {"Te": 58, "K": 33}}, {"branches": 2, "range_cm-1": [170, 173], "kinetic_energy_percent": {"Sn": 46, "Te": 36, "Mg": 17}}, {"branches": 1, "range_cm-1": [184, 199], "kinetic_energy_percent": {"Sn": 59, "Te": 35}}, {"branches": 2, "range_cm-1": [212, 230], "kinetic_energy_percent": {"Mg": 70, "Te": 18, "Sn": 11}}, {"branches": 1, "range_cm-1": [255, 274], "kinetic_energy_percent": {"Mg": 88}}], "zero_point_energy_meV_per_atom": 20.9, "vibrational_free_energy_meV_per_atom": {"50 K": 19, "100 K": 12, "200 K": -17, "298 K": -58, "600 K": -227, "1000 K": -510}, "vibrational_entropy_J_per_K_mol_atoms": {"50 K": 8.5, "100 K": 19.8, "200 K": 34.9, "298 K": 44.4, "600 K": 61.6, "1000 K": 74.3}, "isochoric_heat_capacity_J_per_K_mol_atoms": {"50 K": 12.7, "100 K": 19.7, "200 K": 23.3, "298 K": 24.2, "600 K": 24.7, "1000 K": 24.9}, "isochoric_specific_heat_at_298_K_J_per_g_K": 0.264, "mean_on_site_force_constant_N_per_m": {"K": 25, "Mg": 68, "Sn": 156, "Te": 78}, "rms_displacement_along_one_axis_at_298_K_Å": {"K": 0.158, "Mg": 0.141, "Sn": 0.119, "Te": 0.127}, "rms_displacement_along_one_axis_at_0_K_Å": {"K": 0.068, "Mg": 0.065, "Sn": 0.041, "Te": 0.044}, "rms_displacement_by_axis_at_298_K_Å": {"K": {"c": 0.148, "perpendicular to c": 0.163}, "Mg": {"c": 0.117, "perpendicular to c": 0.152}, "Sn": {"c": 0.106, "perpendicular to c": 0.125}, "Te": {"c": 0.129, "perpendicular to c": 0.127}}}, "structure": {"cell": {"a": 8.612, "c": 7.274}, "sites": [["K", "4c", 0, 0.5, 0], ["Mg", "2a", 0, 0, 0], ["Sn", "2b", 0, 0, 0.5], ["Te", "8i", 0.1754, 0.1754, 0.2571]], "relaxed_in": "r²SCAN+rVV10", "starting_structure": "a calculated one, made by putting other elements into a structure from the Materials Project or the Crystallography Open Database and relaxing it with the learned potential PET-OMat"}, "ground_state": {"method": "r²SCAN+rVV10", "program": "dft", "energy_above_hull_meV_per_atom": 0, "magnetic_order": "none"}, "notes_on_the_results": {"notes": ["For the interpolation, each force constant, apart from the dipoles' part, which is summed by Ewald's method, is shared among its pair's periodic images, with weights that fall as the seventh power of their distance, and the shares are then adjusted to meet Born and Huang's conditions of rotational invariance and zero stress. That leaves the modes at the superlattice's own wavevectors as they were calculated.", "The zone's boundary is listed only where a wave doubles the cell. The softest mode there has 74% of its kinetic energy on Te and 19% on Sn, and moves the atoms mostly along c.", "The dispersion's lines are in the reciprocal axes of the conventional cell, and run from Γ up to the wave that doubles the primitive cell. A point with * is interpolated, which is least sure for the lowest branches, and can make a real mode imaginary, or an imaginary one real. At ζ = 0 the longitudinal modes have their shift for that direction."]}, "run_times": {"this_property": ["r²SCAN+rVV10 single point (8 atoms, 128 k-points): 40 s on 4 vCPUs (Intel Xeon).", "r²SCAN+rVV10 single point, 35 runs: from 15 s (8 atoms, 128 k-points) to 41 s (16 atoms, 64 k-points) on 16 vCPUs (Intel Xeon), summing to 16 min.", "r²SCAN DFPT permittivity and Born charges with their ground state (8 atoms, 5×5×5 k-mesh, further k-points of its own for the field's response): 46 s on 16 vCPUs (Intel Xeon).", "phonopy, phonon spectrum and thermal properties from given force constants (8 atoms): 3 s on 4 vCPUs (AMD EPYC).", "phonopy, phonon spectrum and thermal properties from given force constants (8 atoms): 7 s on 1 vCPU (Intel Xeon).", "phonopy, phonon density of states from given force constants (8 atoms): 3 s on 1 vCPU (Intel Xeon).", "phonopy, phonon dispersion from given force constants (8 atoms): 1 s on 1 vCPU (Intel Xeon).", "Together these used 4.5 vCPU-hours."]}}